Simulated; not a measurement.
{"formula": "P2O5", "space_group": "Fdd2", "property": "orbital make-up of the electronic states", "method": {"name": "r²SCAN, with Löwdin's projections of the states", "program": "our DFT code", "known_error": "In our tests on 61 crystals, our DFT code and VASP agreed within 0.05 eV on a centre and 1 point on a share nine times in ten, but another choice of orbitals often changes a share by 10 to 60% of itself, and typically moves a centre by 0.1 eV, or by 0.3 for an early metal's d and 0.7 for a metal's p."}, "notes": ["Our DFT code projects the states on free atoms' orbitals, made orthogonal by Löwdin's method, and our own script averages over energy, so counts and shares are approximate.", "A shell's centre is the mean energy of the middle 80% of its filled states, over all its element's atoms, and its marks are the means around their 10% and 90% points. Its count includes its share of the bonds, so a formally empty shell has one too.", "Energies are from the valence-band top, and states are counted down to −12 eV. A shell may have gaps between its marks, so its centre is a mean and needn't be a level. Weight in a distant band can pull a mark far out, and the centre too.", "The shares of the highest filled and the lowest empty state are means over any states that are degenerate with them. Those within 0.3 eV can differ, since a flatter band nearby can outweigh that state.", "The remaining notes are on the crystal's structure and ground state.", "A real form can lie above another if it is made at high pressure or temperature. DFT can also misrank two forms, as r²SCAN puts rutile above anatase, and hcp Co above bcc.", "The gap in r²SCAN is typically 20 to 30% too narrow, by our tests."], "caution": "Some of these results are doubtful; see the notes after them.", "values": {"filled_shells": {"P 3p": {"electrons_per_atom": 1.1, "centre_eV": -5.72, "lower_mark_eV": -10.0, "upper_mark_eV": -0.8}, "O 2p": {"electrons_per_atom": 4.9, "centre_eV": -2.86, "lower_mark_eV": -7.7, "upper_mark_eV": -0.2}}, "shares_within_0.3_eV_of_the_valence_band_top_percent": {"O 2p": 94, "P 3p": 4, "the rest": 2}, "shares_within_0.3_eV_of_the_conduction_band_bottom_percent": {"O 2p": 11, "P 3p": 5, "the rest": 84}, "shares_of_the_highest_filled_state_percent": {"O 2p": 96, "P 3p": 2, "the rest": 2}, "shares_of_the_lowest_empty_state_percent": {"O 2p": 10, "P 3p": 3, "the rest": 87}}, "structure": {"cell": {"a": 8.137, "b": 16.367, "c": 5.321}, "sites": [["P", "16b", 0.0802, 0.0753, 0], ["O", "8a", 0, 0, 0.1431], ["O", "16b", 0.071, 0.3637, 0.4746], ["O", "16b", 0.0842, 0.3062, 0.0188]], "relaxed_in": "r²SCAN", "starting_structure": "a calculated one from the Materials Project"}, "ground_state": {"method": "r²SCAN", "program": "our DFT code", "energy_above_hull_meV_per_atom": 7, "magnetic_order": "none"}, "notes_on_the_results": {"notes": ["What a shell has below the lowest energy that is counted, as in the 2s bands of N, O and F, is left out, so its count can be short. That limit may run through a band here, so the marks and centres of P 3p may depend on it.", "The rest of the states lies in shells that aren't named, such as most elements' outer s, or in no orbital, as between the atoms. At the conduction-band bottom it is so large that the named shells are a poor description.", "The remaining notes are on the crystal's structure and ground state.", "The crystal's relaxation began in space group P1 with 14 atoms in the primitive cell, and ended within 0.03 Å of the higher symmetry of space group Fdd2.", "The crystal lies 7 meV per atom above another structure of this formula, a measured one (COD 2003536) in space group Pnma, whose strongest bonds, judged by their lengths, form layers."]}, "run_times": {"this_property": ["Our DFT code, r²SCAN single point with density of states (14 atoms, 108 k-points, 1,183-point k-mesh for the density of states): 34 s on 16 vCPUs (Intel Xeon)."]}}